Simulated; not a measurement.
{"material": "amorphous Zr₃₉Hf₃₅Ti₁₇La₉ oxide", "nominal_atomic_percent": {"Hf": 11.84, "La": 3.05, "O": 66.16, "Ti": 5.75, "Zr": 13.2}, "how_its_cells_were_made": "The learned potential PET-MAD-S 1.6 cooled 6 melts of about 100 atoms (starting temperature 4200 to 4500 K) at 92 to 99 K/ps, with its pressure corrected to DFT's, to 45% of their starting temperature, and then to 300 K in a few ps. VASP, in r²SCAN+rVV10 without spin, then relaxed each glass's atoms and volume at 0 K. Springs kept the hot anions from pairing. So fast a quench leaves more disorder than a real glass has, and the composition may really crystallise or unmix.", "cell": "Number 4 of 6. One cell's values scatter about the glass's.", "atoms_in_the_cell": {"Hf": 12, "La": 2, "O": 65, "Ti": 6, "Zr": 13}, "structure": {"method": "A learned potential's quench, last relaxed in r²SCAN+rVV10 by our DFT code.", "cubic_cell_side_angstrom": 10.543, "positions_angstrom": {"Hf": [[3.09, 2.44, 2.59], [6.96, 6.09, 4.76], [9.52, 4.62, 2.33], [10.33, 7.11, 6.3], [4.61, 3.62, 10.19], [1.71, 9.55, 1.08], [2.09, 8.93, 8.04], [8.89, 8.47, 3.18], [0.6, 3.99, 5.19], [6.29, 6.93, 1.04], [3.72, 4.87, 4.75], [6.0, 3.85, 7.11]], "La": [[10.09, 1.31, 2.15], [9.71, 6.86, 9.86]], "O": [[8.78, 0.25, 9.96], [0.14, 8.09, 4.39], [0.02, 0.51, 4.47], [9.67, 6.79, 2.12], [0.69, 3.3, 1.86], [1.43, 0.56, 7.89], [2.33, 3.67, 6.39], [5.94, 8.44, 6.8], [10.36, 2.57, 6.47], [9.08, 0.27, 7.24], [3.1, 8.78, 6.14], [3.03, 3.39, 0.9], [4.48, 7.76, 1.87], [4.46, 4.06, 3.03], [6.64, 0.32, 6.55], [7.71, 4.83, 3.4], [5.81, 4.12, 5.05], [2.93, 3.39, 8.86], [2.27, 5.56, 10.01], [8.38, 4.98, 8.73], [4.94, 1.53, 2.95], [8.43, 7.45, 5.15], [0.34, 5.31, 3.64], [3.34, 7.22, 8.48], [8.12, 9.89, 4.6], [7.83, 8.11, 0.2], [9.09, 2.47, 9.0], [10.01, 4.75, 0.3], [5.43, 4.94, 8.84], [3.25, 9.13, 10.33], [10.52, 9.25, 2.02], [5.07, 9.48, 4.26], [2.86, 6.36, 3.64], [2.28, 3.45, 4.06], [0.7, 1.64, 10.27], [4.27, 1.45, 10.21], [6.43, 2.75, 9.06], [9.59, 5.12, 6.21], [0.67, 9.48, 9.72], [2.06, 0.73, 2.08], [8.1, 10.15, 2.07], [7.06, 7.59, 2.89], [3.88, 10.26, 8.12], [5.41, 7.58, 9.83], [0.88, 7.08, 8.13], [4.15, 5.38, 6.77], [2.97, 0.75, 5.53], [5.07, 6.62, 4.54], [8.48, 2.94, 1.56], [8.91, 7.85, 7.68], [0.64, 9.04, 6.6], [7.35, 1.69, 3.88], [1.47, 5.89, 5.95], [6.43, 10.28, 9.22], [0.51, 4.32, 8.45], [4.77, 2.19, 6.96], [9.71, 3.0, 4.01], [5.77, 10.09, 1.11], [6.07, 3.32, 0.98], [7.61, 5.52, 0.77], [2.41, 8.88, 3.27], [6.75, 5.81, 6.74], [4.61, 5.62, 0.64], [1.84, 7.46, 1.04], [7.77, 2.83, 6.74]], "Ti": [[7.49, 9.84, 0.27], [4.67, 10.35, 9.96], [10.51, 0.6, 9.02], [3.46, 6.93, 0.01], [4.07, 7.9, 3.57], [9.42, 3.89, 7.66]], "Zr": [[5.33, 6.82, 7.9], [6.32, 0.04, 3.12], [7.85, 9.09, 6.49], [4.68, 10.22, 6.25], [2.83, 2.0, 7.33], [7.85, 3.76, 10.34], [8.95, 1.5, 5.32], [1.23, 3.69, 10.46], [6.34, 3.28, 3.02], [1.56, 9.84, 4.96], [2.26, 5.37, 7.84], [1.09, 7.06, 2.92], [7.52, 1.21, 8.26]]}}, "density": {"method": "The volume that VASP's r²SCAN+rVV10 gave after the learned potential's quench.", "known_error": "It was 4% from the measured density (root mean square) in 45 oxide glasses and dense films.", "g_per_cm3": 6.99}, "thermal_conductivity": {"method": "Calculated by the harmonic theory of Allen and Feldman, in r²SCAN+rVV10 without spin, by our plane-wave PAW DFT code. That relaxed the cell's atoms again at its volume, to 0.003 eV/Å, and found its force constants by perturbation theory, at 500 eV and Γ. They were interpolated to 4×4×4 wavevectors, with the long-ranged forces of the Born charges. A mode's diffusivity sums its couplings to the others by the heat flux, and we gave that sum's delta function a Gaussian's standard deviation of 1.2 meV, which is four spacings of the lower half of the modes. The modes have Bose–Einstein statistics, and the structure is frozen at every temperature. Anharmonicity, the long free paths of sound waves, any electrons' heat and a film's interfaces are left out.", "known_error": "It usually reads low, and it failed its check on films. For about 55 bulk oxide glasses at room temperature, it gave a median 0.8 of the measured value, and 0.65 to 1.1 for eight in ten. About a quarter of those were measured as diffusivities, which we multiplied by our own heat capacities. For 19 oxide and nitride films the median was 0.8 too, but that range was 0.5 to 1.6, and it predicted the changes between one laboratory's films no better than assuming none. In–Zn and In–Ga–Zn oxides read 0.45 to 0.75, and no oxide of Hf or Zr could be checked. Other temperatures are nearly unchecked, and the cold values can be much lower still, as Si₃N₄'s was at 100 K.", "at_300_k_w_per_m_k": 0.971, "along_x_y_and_z_at_300_k_w_per_m_k": [1.03, 0.938, 0.947], "by_temperature_w_per_m_k": {"100 K": 0.441, "150 K": 0.64, "200 K": 0.789, "250 K": 0.895, "300 K": 0.971, "400 K": 1.07, "500 K": 1.12, "600 K": 1.15}}, "dielectric_response": {"method": "Perturbation theory in r²SCAN+rVV10 by our DFT code, on a shifted 2×2×2 mesh, with the ions' part from the harmonic modes at Γ. One soft mode can dominate that part in a cell.", "known_error": "These weren't themselves checked against measurements. In 356 oxide cells both constants were a median 2% above those of a method in VASP, whose static constant erred by about 25% against measured oxides. That one was 1.6 to 1.8 times too high for five of nine films with much La or Zr, and only 0.4 to 0.6 of the four highest measured constants, those of Nb₂O₅, SrTa₂O₆, LaLuO₃ and a bismuth borate.", "electronic_dielectric_constant": 4.84, "static_dielectric_constant": 25.9, "mean_born_charges_e": {"Hf": 5.19, "La": 4.41, "O": -2.57, "Ti": 4.81, "Zr": 5.16}}, "run_times": ["r²SCAN+rVV10 relaxation, perturbation theory with a field and Allen–Feldman sums in our DFT code (98 atoms): 687 s on 16 vCPUs (AMD EPYC)."]}